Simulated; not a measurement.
{"formula": "GaP", "space_group": "F-43m", "property": "point defect", "of": {"defect": "Sn on Ga's site"}, "method": {"name": "r²SCAN supercell at one k-point, searched from several starting structures in PBEsol, corrected for its size, and set against HSE06's band edges, with the energies of the states that are stable or nearly so from a larger supercell of 128 atoms", "program": "VASP 6.6.1, with our DFT code for the band edges and the permittivity, and pydefect 0.10.1 for the correction", "known_error": "Twenty donors' levels were 0.15 eV from measured ones on average, but the seven deeper than 0.1 eV were 0.4 off and the worst 1.4; formation energies were 0.5 eV off for Schottky and Frenkel pairs, nearly all in halides, and a like calculation of neutral oxygen vacancies was 0.8 eV off; those tests had no larger supercell."}, "notes": ["Charges from +1 to −1 were calculated, in a supercell of 54 atoms whose images lie 11.6 Å apart. There, at one mean-value k-point, away from Γ, VASP relaxed eight defect structures with PBEsol, and then, with r²SCAN, the best at each charge that the defect held. A relaxation stops, often at its first step in the second functional, once it is predicted to gain under 4 meV more in the first or 8 meV in the second, and that gain is counted. One that runs out of steps may have up to 50 meV left. The size correction (after Kumagai and Oba) uses a static permittivity of 11.4.", "Only the nearest neighbours are listed, so longer bonds may be left out.", "The remaining notes are on the crystal's structure and ground state.", "The gap in r²SCAN is typically 20 to 30% too narrow, by our tests."], "caution": "Some of these results are doubtful; see the notes after them.", "values": {"host_band_gap_eV": 2.27, "stable_charges": [1, 0], "further_charges_may_be_stable": true, "transition_levels": [{"charges": "+1/0", "above_valence_band_eV": null, "below_conduction_band_eV": null}], "formation_energy_with_fermi_level_at_valence_band_top_eV": {"+1": -0.65, "0": null, "-1": 3.72}, "formation_energy_with_fermi_level_in_mid_gap_eV": 0.48, "growth_for_these_energies": {"favours_the_defect": "most", "chemical_potentials_from_elements_at_0_K_eV": {"Sn": -0.1, "Ga": -1.04}, "in_equilibrium_with": ["solid SnP from our own calculations"]}, "unpaired_electrons": {"+1": 0, "0": 1}}, "structure": {"cell": {"a": 5.452}, "sites": [["Ga", "4a", 0, 0, 0], ["P", "4c", 0.25, 0.25, 0.25]], "relaxed_in": "r²SCAN", "starting_structure": "a measured one from the Crystallography Open Database"}, "ground_state": {"method": "r²SCAN", "program": "our DFT code", "energy_above_hull_meV_per_atom": 0, "magnetic_order": "none"}, "notes_on_the_results": {"notes": ["Aligned by the mean electrostatic potential, HSE06's valence-band top lies 0.25 eV below r²SCAN's, and its conduction-band bottom 0.16 eV above r²SCAN's, whose gap is 1.85 eV with the supercell's settings. Unless it is said below, a deep level stays put while those edges move, so its depth changes by that edge's shift.", "With r²SCAN, VASP also relaxed the states that are stable or nearly so in a larger supercell, of 128 atoms whose images lie 15.4 Å apart, and corrected them likewise. That changed their energies by 0.00 eV at +1, −0.03 eV at 0, 0.00 eV at 0 with the electron trapped and −0.01 eV at −1. The results include those changes, while the structures, the relaxation that follows a capture and any other state's energy are the first cell's. Counting from the valence-band top, the first cell alone gave (+1/0) at 2.02 eV. Not all of that is settled.", "It isn't known whether the defect can turn negative.", "At a charge of +1, it has 4 P at 2.49 Å, where Ga had 4 P at 2.36 Å. At a charge of 0 the defect has the localised electron. 32% of its orbital is on one Sn, with 36% in all on three P nearby. The Sn's 4 bonds to P, of 2.49 Å, lengthen by between 0.03 and 0.07 Å. The Sn moves 0.21 Å relative to those neighbours.", "At a charge of −1 it or the atoms near it can rearrange, but the best such structure that was found misses being stable by 0.09 eV where it comes nearest: it has 4 P at 2.53 to 2.88 Å, where Ga had 4 P at 2.36 Å, and lies 0.8 Å off the site.", "The following capture's numbers are only for information, and aren't settled, since the energy of one of its two charges isn't. At a charge of 0 the defect can capture a hole from the valence-band top, which frees 2.02 eV. The atoms then move, by 3.4 amu^½ Å in mass-weighted distance, and give 0.38 eV to phonons, so the emission peaks at 1.64 eV. Of that relaxation, 0.04 eV is the correction for the cell's size, mostly for the ions' polarisation beyond it. The motion and its forces are only those within the cell. By the forces that set off that motion, the phonons' mean energy is 33 meV, and so the Huang–Rhys factor is 12. That makes the band 0.26 eV wide at half its height in the cold, and 0.35 eV at 300 K. The two states' parabolas cross 1.8 eV up, which is the classical barrier to capture without light. Any error in HSE06's gap passes into these energies.", "At a charge of 0 the electron is loosely trapped. In our tests such ones came out up to 1.1 eV deeper than in HSE06, so that charge's energy and levels aren't settled.", "These numbers aren't settled, and are only for information. With the Fermi level at the valence-band top, the formation energy came out at 1.37 eV at a charge of 0. A localised carrier's energy is from an orbital of the distorted cell without it, and moves with its band edge from r²SCAN to HSE06. Counted from the valence-band top, the runs put the level (+1/0) at 2.02 eV.", "With the Fermi level less than 0.65 eV above the valence-band top its energy is below zero, so it would form until it had pushed the Fermi level back."]}, "run_times": {"this_property": ["Our DFT code, r²SCAN single point (2 atoms, 6×6×6 k-mesh): 5 s on 4 vCPUs (Intel Xeon).", "Our DFT code, HSE06 single point with band energies (2 atoms, 6×6×6 k-mesh, bands at 2 k-points): 8 s on 16 vCPUs (AMD EPYC).", "Our DFT code, r²SCAN single point with band energies (2 atoms, 432 k-points, bands at 4 k-points): 2 s on 4 vCPUs (AMD EPYC 9R45).", "Our DFT code, r²SCAN DFPT Γ-point phonons, permittivity and Born charges with their ground state (2 atoms, 7×7×7 k-mesh, 12×12×12 k-mesh for the density and further k-points of its own for the field's response): 9 s on 4 vCPUs (Intel Xeon 6975P-C).", "pydefect, finite-size charge corrections, 14 runs: 2 to 4 s each on 4 vCPUs (AMD EPYC), summing to 36 s.", "Its runs, timed or not, include those on the perfect crystal, and any on an element, but not those behind its hull of competing phases."]}}